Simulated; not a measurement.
{"fragment": "CH2OH", "formula": "CH3O", "covered_by": "CH2CHCH2*, 3 in the cell, or 2.9 a nm²", "face": "Ir(111)", "about": "Part of a network of reactions for the thermal atomic layer deposition of Ir on itself. The slab was cut from the crystal at rev-vdW-DF2's lattice (a = 3.859 Å), and is 11.1 Å thick, with its lowest 67% of atoms held. In rev-vdW-DF2's tests of this slab with Cl, CO and an adatom, a finer k-mesh than the energies' moved an energy of adsorption by up to 0.02 eV (1.0%), a wider cell (where the site was the same) by 0.05 eV (2.3%), and more held layers by 0.06 eV (2.9%), where the percentages are of those energies' mean size.", "method": "Plane-wave PAW DFT in our DFT code. rev-vdW-DF2 made the structures and vibrations, from starts that learned potentials proposed, and r²SCAN+rVV10, optB88-vdW and RPBE are single points on those structures. optB88-vdW is close kin to rev-vdW-DF2, so their agreement shows little. RPBE has no dispersion, so it binds large fragments too weakly, to the slab and to each other. A star marks what is adsorbed. Energies are electronic, with no zero-point energy unless they say so. PET-MAD ran with D3 dispersion. The slab is Ir96, with its lowest 64 atoms held, in a cell of 1.03 nm² by 27.5 Å, with a dipole correction. Its k-mesh is 2×2 shifted for structures and 3×3 shifted for energies, which are extrapolated from a Gaussian smearing of 0.2 eV. Each energy had a search for lower electronic states. rev-vdW-DF2's also tested for a magnet, and the other methods have spin only where it found one. In a bond or a structure the slab's atoms are marked (s) and the layer's (l), and z is from the slab's highest atom under the layer alone. Atoms count as bonded within 1.22 times the sum of their covalent radii plus 0.1 Å, and hollows of different stacking aren't told apart. Wavenumbers are with the slab held still, so by the reduced mass the stretch of a bond to one of its atoms is too low, by up to about half where that atom is much the lighter. The layer is held still too, so the stretch of a heavy atom's bond to one of its light atoms can be several times too low. The layer's copies are spectators, and whatever the equation names is added to them. Every structure has that same count, which stay whole on the slab but are arranged anew, and its energy is taken against the layer alone, as its own search arranged it, which needn't be the lowest way. What is added can squeeze the spectators into the rest of a small cell, which can cost more than on a wide face at this coverage. Only a metal atom that is added, bare or in a complex, may bond to spectators, and not if one of its ligands is their like. Any other bond to one counts as another species, and so as another step. Whether such a layer would form, or last at a process's temperature, isn't tested here.", "the_layer_alone_in_rev-vdW-DF2": {"copies_by_their_bonds": {"C to 1 Ir (×3)": 3}}, "known_errors": ["Against 9 binding energies of H, O and small molecules on Ru, Rh and Ir, derived from measurements, the mean absolute error was 0.33 eV (29% of the mean size) in rev-vdW-DF2, 0.49 (43%) in r²SCAN+rVV10, 0.33 (29%) in optB88-vdW and 0.29 (25%) in RPBE. In rev-vdW-DF2, all of them were too strong. RPBE's error is mostly that of NH₃ and two alkanes, which it binds too weakly or not at all. In rev-vdW-DF2, 7 differences between them of over 0.2 eV (0.61 on average) were 25% off, and 100% had the right sign. So rev-vdW-DF2 missed our pass mark (0.2 eV and 25%, with differences under 50% off and 85% right in sign). Trends between faces are barely tested. No measured case had a halogen, a precursor or a large ligand, or was on Mo or a compound.", "That check is of clean faces. Among spectators only two values were checked, water's binding among O on Ru and CO's barrier to burning among O on Rh (with 0.44 of a layer, against the measured 0.5), and the mean absolute error was 0.18 eV (20% of the mean size) in rev-vdW-DF2, 0.33 (37%) in r²SCAN+rVV10, 0.18 (21%) in optB88-vdW and 0.27 (30%) in RPBE. These are too few for a pass.", "A lower arrangement may exist. A fragment that is no step's reactant has seldom had such a start.", "Of 161 random states and tops on covered faces, a search twice as long from another seed found one lower by over 0.1 eV for 29 (18%), by 1.12 eV at most, and only a higher one for 25. It found one for 1 of the 2 that had none.", "In 14 random cases with no spin in the narrower cells, VASP's r²SCAN+rVV10 gave the saddles' heights over their two ends within 0.008 eV of this program's on average (1.0% of their mean size), and 0.04 eV at worst."], "search": "The learned potential PET-MAD relaxed 72 starts, and then 32 changes to the lowest. Some were set aside, as it bonded to a spectator (9 starts); a spectator broke up (7 starts). Another learned potential relaxed the lowest again. DFT relaxed 5 of the proposed structures.", "reaction": "CH4(g) + H2O(g) → CH2OH* + 1.5 H2(g)", "its_energy_eV": {"covered": {"rev-vdW-DF2": 1.08, "r²SCAN+rVV10": 1.02, "optB88-vdW": 1.1, "RPBE": 2.31, "range": "1.29 eV, 94% of their mean size (0.08 eV without RPBE)", "signs": "agree"}, "clean": {"rev-vdW-DF2": 0.74, "r²SCAN+rVV10": 0.68, "optB88-vdW": 0.73, "RPBE": 1.61}}, "rise_from_the_clean_face_eV": {"rev-vdW-DF2": 0.33, "r²SCAN+rVV10": 0.34, "optB88-vdW": 0.36, "RPBE": 0.7, "range": "0.37 eV, 86% of their mean size (0.03 eV without RPBE)", "signs": "agree"}, "in_rev-vdW-DF2": {"bonded": "C to 1 Ir; O to 1 Ir", "bonded_on_the_clean_face": "C to 1 Ir; O to 1 Ir", "bonds_to_the_slab_Å": {"C1–Ir(s)": [2.09], "O4–Ir(s)": [2.28]}, "own_bonds_Å": {"C1–H2": 1.1, "C1–H3": 1.1, "C1–O4": 1.49, "O4–H5": 0.98}, "bader_charge_e": -0.14, "bader_charges_e": {"C1": 0.25, "H2": 0.03, "H3": 0.01, "O4": -0.99, "H5": 0.56}, "work_function_eV": {"the_layer_alone": 4.14, "with_it": 4.11}, "wavenumbers_cm-1": "134 155 197 307 537 551 699 784 1054 1169 1269 1391 2943 3006 3527", "to_the_nearest_spectators_Å": ["H3–H(l) 1.88", "H5–C(l) 2.62", "C1–H(l) 2.80"], "structure_Å": "C1 0.00 0.00 1.87; H2 0.96 -0.34 2.29; H3 -0.43 0.78 2.52; O4 -0.88 -1.19 1.97; H5 -1.80 -0.87 2.09; Ir(s) 0.21 0.60 -0.12; Ir(s) -1.12 -1.74 -0.23; H(l) -0.66 2.65 2.46; C(l) -4.30 -1.63 1.95; H(l) 2.12 1.80 2.24"}, "run_times": ["a search for a fragment's layers with the learned potential PET-MAD (152 atoms): 3,305 s on 16 vCPUs (AMD EPYC).", "anneals by molecular dynamics, and relaxations with a learned potential, and not DFT (120 atoms): 92 s on one shared H100.", "relaxations with a learned potential, and not DFT, 2 runs (120 to 125 atoms): 1 to 2 s each on one shared H100.", "rev-vdW-DF2 relaxation of a slab in our DFT code, 10 runs (120 to 125 atoms): 90 to 451 s each on 16 vCPUs (AMD EPYC, Intel Xeon).", "rev-vdW-DF2 single point on a slab in our DFT code, with a search for lower electronic states, 5 runs (120 to 125 atoms): 62 to 1,365 s each on 16 vCPUs (AMD EPYC, Intel Xeon).", "a search for a fragment's poses with the learned potential PET-MAD (101 atoms): 215 s on 16 vCPUs (AMD EPYC).", "a search for a fragment's poses among spectators with the learned potential PET-MAD (125 atoms): 471 s on 16 vCPUs (AMD EPYC).", "r²SCAN+rVV10 single point on a slab in our DFT code, with a search for lower electronic states, 2 runs (120 to 125 atoms): 265 to 332 s each on 16 vCPUs (AMD EPYC).", "optB88-vdW single point on a slab in our DFT code, with a search for lower electronic states, 2 runs (120 to 125 atoms): 79 to 81 s each on 16 vCPUs (AMD EPYC).", "RPBE single point on a slab in our DFT code, with a search for lower electronic states, 2 runs (120 to 125 atoms): 74 to 95 s each on 16 vCPUs (AMD EPYC).", "rev-vdW-DF2 force constants of an adsorbate by finite differences in our DFT code (125 atoms): 1,413 s on 16 vCPUs (Intel Xeon)."]}